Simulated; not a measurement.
{"formula": "Pb4Zr3TiO12", "space_group": "I4mm", "property": "surface energy and band edges", "of": {"face": "(1 0 3)", "terminations": ["O, with 3 O at 0.15 Å beneath it as cut", "2 O, with ZrTi at 0.34 Å beneath it as cut"]}, "method": {"name": "r²SCAN on a slab", "program": "dft"}, "notes": ["The cut breaks 9.5 Pb–O (2.48 to 2.59 Å), 5.7 Zr–O (1.97 to 2.40 Å) and 1.9 Ti–O (2.00 to 2.45 Å) bonds per nm², besides 1.9 Pb–O (2.92 Å) contacts, for the two new faces together.", "The slab's two sides differ, so its energy and stress are their means, and any pair of numbers is in the order of the terminations.", "The slab is bare and stoichiometric. A learned potential (PET-OMat) chose its cut.", "The values leave out spin–orbit coupling.", "The remaining notes are on the crystal's structure and ground state.", "The gap in r²SCAN is typically 20 to 30% too narrow, by our tests.", "With spin–orbit coupling a gap in r²SCAN is usually too narrow, so it needn't be nearer the real one than the gap without."], "caution": "Some of these results are doubtful; see the notes after them.", "structure": {"cell": {"a": 8.148, "c": 8.56}, "sites": [["Pb", "8c", 0.2385, 0.2385, 0], ["Zr", "2a", 0, 0, 0.2901], ["Zr", "4b", 0, 0.5, 0.2836], ["Ti", "2a", 0, 0, 0.774], ["O", "2a", 0, 0, 0.0598], ["O", "2a", 0, 0, 0.57], ["O", "4b", 0, 0.5, 0.0535], ["O", "8d", 0.2405, 0, 0.8204], ["O", "8d", 0.2511, 0, 0.3276]], "relaxed_in": "r²SCAN", "starting_structure": "an ordered model of a disordered alloy, made by putting other elements into a structure from the Materials Project or the Crystallography Open Database and relaxing it with the learned potential PET-OMat", "slab": {"atoms": 120, "thickness_A": 16.2, "surface_cell": {"a": 8.15, "b": 13.58, "gamma": 72.5}}}, "values": {"mean_surface_energy_J_per_m2": null, "ionisation_energy_eV": null, "electron_affinity_eV": null}, "ground_state": {"method": "r²SCAN", "program": "dft", "energy_above_hull_meV_per_atom": 40, "magnetic_order": "none"}, "notes_on_the_results": {"notes": ["As cut, the slab has an electric field inside, from a polar cut or from charge that passes between its sides, and it wasn't relaxed. Another termination of this face needn't have one. Such a field tilts a slab's levels, and makes its energy depend on its thickness. So its figures are unreliable, and none is given as a value.", "The remaining notes are on the crystal's structure and ground state.", "Another structure of this formula, one from the Materials Project in space group Pm, lies 9 meV per atom below the crystal."], "on_the_method": {"known_error": "None applies, since it gives no value."}}, "run_times": {"this_property": ["The learned potential PET-OMat, first guess at the structure, which DFT may not use (20 atoms): 18 s on 4 vCPUs (Intel Xeon).", "The learned potential PET-OMat, screening and relaxations of candidate slabs, 5 runs (at most 128 atoms): from 3.0 min (1 face) to 14 min (12 faces) on 16 vCPUs, summing to 30 min.", "r²SCAN single point, 20 runs: from 14 s (60 atoms, 4 k-points, cell with vacuum) to 8.3 min (120 atoms, 28 k-points, cell with vacuum) on 16 vCPUs, summing to 48 min.", "r²SCAN single point, 6 runs: from 19 s (20 atoms, 54 k-points) to 56 s (40 atoms, 30 k-points) on 4 vCPUs (AMD EPYC), summing to 3.5 min.", "r²SCAN relaxation in a fixed cell, 6 runs (4 k-points, cell with vacuum): from 33 s (60 atoms, 7 steps) to 3.5 min (140 atoms, 10 steps) on 16 vCPUs (AMD EPYC), summing to 11 min.", "r²SCAN single point with band energies, 3 runs (cell with vacuum): from 2.5 min (100 atoms, 9 k-points, bands at 16 k-points) to 4.7 min (140 atoms, 6 k-points, bands at 17 k-points) on 16 vCPUs (AMD EPYC), summing to 9.9 min.", "r²SCAN single point with band energies, 2 runs (20 atoms, bands at 1 k-point): 13 s (3×3×3 k-mesh) and 16 s (32 k-points) on 4 vCPUs (AMD EPYC).", "HSE06 single point with band energies (20 atoms, 32 k-points, bands at 1 k-point): 26 s on 16 vCPUs (AMD EPYC).", "HSE06 single point, 2 runs (60 atoms, 4 k-points, cell with vacuum): 21 to 28 min each on 16 vCPUs (AMD EPYC).", "Together these used 40 vCPU-hours.", "These runs were for 7 cuts of its faces together."]}}